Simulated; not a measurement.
{"formula": "Mg8Ir2Ag", "space_group": "C2/m", "property": "relaxed structure and formation energy", "method": {"name": "r²SCAN", "program": "our DFT code", "known_error": "On alloys and other crystals with few anions or none in our tests, it missed measured formation enthalpies by 0.05 eV per atom and volumes by 1.5% on average. Its competing phases and elements may have used any of our builds. Put on one zero, their energies agreed within 0.13 meV per atom in nine of ten, but about one magnetic run in fifty ended in another state."}, "notes": ["A learned potential took the relaxation's first steps, and DFT finished it. No distortion of lower symmetry was looked for, except any that an order of spins or orbitals brings, so the crystal may be unstable against one.", "The values with spin–orbit coupling rest on a further run, with no atom moved. All the others leave it out. In our tests on six compounds, our DFT code and VASP differed by 0.01 eV per atom on average in the coupling's effect on the formation energy.", "The hull is built from a list of measured and predicted phases of these elements, in the same method. Most of those were relaxed by a learned potential and then loosely by DFT, which in a few left the potential's cell as it was.", "In our tests the cohesive energies of 22 transition metals missed by 0.4 eV per atom on average, and a compound carries its elements' errors in proportion.", "The states at the Fermi level are averaged over about 0.1 eV.", "A label such as Mg1 counts that element's sites, in the structure's order.", "The formation energy is relative to hcp Mg, fcc Ir and fcc Ag.", "Our list of phases has no other structure of this formula, so none was compared."], "values": {"formation_energy_eV_per_atom": -0.256, "energy_above_hull_meV_per_atom": 44, "cohesive_energy_eV_per_atom": 3.06, "band_gap_eV": 0.0, "states_at_fermi_level_per_eV_per_atom": 0.33, "unenhanced_sommerfeld_coefficient_mJ_per_K2_per_mol_of_atoms": 0.78, "density_g_per_cm3": 5.68, "volume_Å3_per_atom": 18.26, "magnetic_order": "none", "formation_energy_with_spin_orbit_eV_per_atom": -0.245, "band_gap_with_spin_orbit_eV": 0.0, "states_at_fermi_level_with_spin_orbit_per_eV_per_atom": 0.34, "dimensions_of_bonding": 3, "is_polar": false, "nearest_neighbours_Å": {"Mg–Ir": 2.67, "Mg–Ag": 2.84}, "neighbours": {"Mg1": "3 Ir (2 at 2.67 and 1 at 2.91 Å), 8 Mg at 2.87 to 3.39 Å and 1 Ag at 2.93 Å", "Mg2": "3 Ir (1 at 2.69 and 2 at 2.92 Å), 8 Mg at 2.82 to 3.12 Å and 1 Ag at 2.84 Å [distorted cuboctahedron]", "Mg3": "3 Ir (1 at 2.73 and 2 at 2.78 Å), 8 Mg at 2.82 to 3.21 Å and 2 Ag at 3.23 Å", "Mg4": "1 Ir at 2.69 Å, 9 Mg at 2.95 to 3.39 Å and 2 Ag at 3.01 Å", "Ir": "10 Mg at 2.67 to 2.92 Å", "Ag": "12 Mg at 2.84 to 3.23 Å [cuboctahedron]"}, "shortest_distances_of_other_pairs_Å": {"Ir–Ir": 3.65}, "lowest_mixture_of_other_formulas": [{"formula": "Mg3Ir", "space_group": "P6_3cm", "share_of_atoms": 0.617, "formation_energy_eV_per_atom": -0.35, "structure_is_from": "the Materials Project"}, {"formula": "Mg44Ir7", "space_group": "F-43m", "share_of_atoms": 0.202, "formation_energy_eV_per_atom": -0.228, "structure_is_from": "the Materials Project"}, {"formula": "MgAg", "space_group": "Pm-3m", "share_of_atoms": 0.182, "formation_energy_eV_per_atom": -0.211, "structure_is_from": "the Materials Project"}], "energy_above_that_mixture_meV_per_atom": 44}, "structure": {"cell": {"a": 14.552, "b": 4.402, "c": 6.75, "beta": 111.74}, "sites": [["Mg", "4i", 0.1203, 0, 0.4571], ["Mg", "4i", 0.1779, 0, 0.9182], ["Mg", "4i", 0.3333, 0, 0.7635], ["Mg", "4i", 0.4629, 0, 0.2647], ["Ir", "4i", 0.2924, 0, 0.3351], ["Ag", "2a", 0, 0, 0]], "relaxed_in": "r²SCAN", "before_relaxation": {"source": "a calculated one from the Alexandria database", "space_group": "C2/m", "cell": {"a": 14.665, "b": 4.446, "c": 6.848, "beta": 112.92}, "sites": [["Mg", "4i", 0.1211, 0, 0.4532], ["Mg", "4i", 0.1767, 0, 0.9158], ["Mg", "4i", 0.3323, 0, 0.7635], ["Mg", "4i", 0.4658, 0, 0.2674], ["Ir", "4i", 0.2957, 0, 0.3352], ["Ag", "2a", 0, 0, 0]]}}, "notes_on_the_results": {"notes": ["No lower state came from starting with parallel or opposed spins."]}, "run_times": {"relaxation_and_ground_state": ["The learned potential PET-MAD, first guess at the structure, which DFT may not use (11 atoms): 11 s on 4 vCPUs (Intel Xeon).", "Our DFT code, r²SCAN single point, 5 runs (11 atoms): from 9 s (200 k-points, light settings) to 19 s (160 k-points, light settings) on 4 vCPUs, summing to 66 s.", "Our DFT code, r²SCAN single point, 8 runs: from 6 s (11 atoms, 160 k-points, spin-polarised, light settings) to 29 s (22 atoms, 100 k-points, spin-polarised, light settings) on 16 vCPUs, summing to 1.9 min.", "Our DFT code, r²SCAN relaxation, 2 runs (11 atoms, 6 steps): 10 s (192 k-points) and 35 s (432 k-points) on 16 vCPUs.", "Our DFT code, r²SCAN single point with band energies (11 atoms, 243 k-points, bands at 282 k-points): 12 s on 16 vCPUs (AMD EPYC).", "Our DFT code, r²SCAN single point with density of states (11 atoms, 135 k-points, 1,080-point k-mesh for the density of states): 8 s on 16 vCPUs (AMD EPYC).", "Our DFT code, r²SCAN+SOC single point with density of states (11 atoms, 135 k-points, 1,080-point k-mesh for the density of states): 24 s on 16 vCPUs (AMD EPYC).", "Together these used 59 vCPU-minutes."]}}